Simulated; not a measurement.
{"material": "amorphous SiO₂/largely crystalline HfO₂ with an oxide layer of 75% Yb and 25% Ta", "family": "dipole layers between amorphous silica and largely crystalline hafnia", "design": {"dopant": "Yb", "codopant": "Ta", "share": 25}, "added_cations_1e14_per_cm2": {"Ta": 1.81, "Yb": 5.44}, "method": "Learned potentials made this structure. NEP89 quenched the two films, and PET-MAD relaxed them, and then, with every mass set to 25 u, melted the middle of the stack at 5000 K, held it at 3200 K for 4.5 ps, cooled it to 1400 K in 9 ps and then to 100 K, and relaxed it. r²SCAN in VASP at 420 eV (PAW, Γ point, dipole correction) then relaxed it for up to 12 steps, towards 0.12 eV/Å. Atoms tagged 0 stayed where the potentials put them, and those tagged 2 moved as one body. A threshold shift is the vacuum step of a blank, which is the same stack with a layer of HfO₂, less this stack's. The learned potential is poor for open 4f shells, so it melted Lu in place of Yb, and only the DFT relaxation tells the two apart. There Yb is trivalent, with its 4f electrons held in the core, so their levels are left out of the gap. Our DFT code has no PAW file of Eu, Gd or Yb with 4f in the core, so VASP calculated these cells. The undoped ones are our DFT code's.", "check_against_measurements": "This method missed its check: for six elements, differences between mean shifts were 0.32 V off, where 0.25 was allowed and predicting no change gives 0.44. That supports a large change's direction, and not its size. The other quantities are unchecked. No measured shift was compared for Yb.", "limits": "There is no silicon channel, gate metal or fixed charge, and the layer was put at the interface by hand. The potentials have no explicit long-range electrostatics. PET-MAD's energies favour large dipoles more than r²SCAN's do, so it probably exaggerates differences between layers. The slab's free faces can set its gap. The melt's height is fixed by an assumed volume for each oxide, which the added thickness mostly repeats.", "note": "This is one small glass. Its step scatters from glass to glass by 0.6 to 1.2 V, depending on the layer, so only the mean of many is a prediction. A state's shares are of its weight inside VASP's PAW spheres, and another division would give other shares.", "zero_of_the_shifts": "The blank only adds HfO₂ to HfO₂, which should shift nothing, yet its vacuum step lies 0.26 ± 0.05 V from that of the stack with no layer, for an unknown cause. So the zero of these shifts is unsure by about that much, and those from the blank were mostly more negative than the measured ones.", "threshold_shift_of_all_cells_V": {"mean": 0.003, "standard_error": 0.075, "cells": 128, "mean_from_the_stack_with_no_layer": 0.268}, "r2SCAN": {"vacuum_step_hafnia_less_silica_eV": 0.286, "slab_gap_eV": 3.267, "highest_filled_state_shares": {"Si": 0.0, "O": 0.94, "Hf": 0.06, "Yb": 0.0, "Ta": 0.0}, "lowest_empty_state_shares": {"Si": 0.31, "O": 0.56, "Hf": 0.04, "Yb": 0.09, "Ta": 0.0}, "threshold_shift_V": -1.682, "largest_force_left_eV_per_angstrom": 0.386, "dopants": {"Ta": {"effective_coordination_number": 5.3, "oxygen_bond_angstrom": 1.962, "share_of_its_oxygens_on_Si": 0.09, "share_of_its_oxygens_on_Hf": 0.91}, "Yb": {"effective_coordination_number": 5.07, "oxygen_bond_angstrom": 2.183, "share_of_its_oxygens_on_Si": 0.33, "share_of_its_oxygens_on_Hf": 0.67}}, "Si_O_Si_bridges": 42, "oxygens_on_one_Si": 11, "O_O_bonds": 0}, "structure_from_the_learned_potentials": {"cell_angstrom": [10.5, 10.5, 29.0], "elements": "Si O O Si O O O O O O O O O O Si O O O O Si O Si O Si O O O Si O O Si O Si Si O O O O O Si O O Si Si Si Si Si O O O O O O Si Si O O O Si Si Si Si O O O O O O Si Si O O O O Hf O O Hf Hf O O Hf O O O O O Hf Hf O O Hf Hf O O Hf O O O O O Hf O O O Hf Hf Hf O O Hf O O O Hf O O O O O O O O Hf O Hf Hf Hf Hf O O O O O O O O Hf Hf Hf Hf O O O O O O O O Yb O O O O Yb O Ta O Yb Ta O Yb Yb O O Yb", "tags": "1001111100110100100000001010110110011001000101000001100100111100111110012212212222211111122211212111212122211212122211221122112121112212122211111111111111111111111111", "positions_angstrom": [[5.596, 6.138, 9.646], [6.033, 1.217, 6.262], [3.886, 8.082, 8.578], [4.4, 2.266, 12.573], [10.492, 2.61, 11.031], [10.133, 6.968, 11.339], [0.044, 0.723, 9.25], [3.819, 5.497, 13.335], [4.447, 2.524, 7.989], [1.002, 2.716, 5.225], [5.731, 2.706, 13.435], [7.838, 1.875, 10.93], [8.086, 0.843, 7.948], [1.53, 7.635, 9.715], [3.244, 1.565, 8.518], [6.092, 9.52, 7.794], [2.024, 5.569, 11.335], [9.304, 9.105, 7.997], [6.905, 5.936, 5.991], [1.547, 9.244, 5.829], [5.449, 5.414, 8.241], [9.769, 4.477, 8.458], [0.288, 3.91, 7.358], [2.596, 6.413, 5.952], [4.822, 1.027, 11.605], [10.462, 9.365, 5.55], [8.647, 9.973, 10.372], [6.982, 0.121, 6.964], [3.825, 3.489, 11.662], [6.891, 6.89, 10.047], [2.14, 1.703, 5.84], [8.407, 4.281, 11.714], [3.484, 5.088, 11.856], [4.805, 9.402, 8.765], [7.857, 9.764, 5.896], [8.841, 3.416, 9.208], [7.812, 7.168, 13.171], [8.753, 5.523, 7.768], [1.642, 5.239, 5.354], [0.908, 1.339, 10.532], [5.622, 3.816, 6.09], [9.032, 7.354, 5.933], [8.516, 5.862, 6.204], [8.146, 0.486, 11.65], [4.952, 2.414, 6.438], [6.07, 2.069, 14.974], [9.152, 8.893, 6.362], [4.192, 6.049, 5.933], [2.104, 0.169, 5.288], [2.278, 7.878, 5.247], [9.487, 4.816, 5.343], [2.408, 1.702, 9.941], [10.221, 9.088, 13.611], [5.515, 5.344, 6.605], [2.284, 7.912, 8.329], [5.276, 9.368, 10.294], [2.138, 6.531, 7.507], [2.01, 1.713, 7.476], [9.172, 10.483, 8.859], [0.137, 0.096, 13.252], [0.848, 6.349, 10.514], [8.936, 3.09, 10.792], [3.814, 0.082, 8.356], [1.738, 9.137, 7.433], [0.22, 5.25, 9.504], [9.177, 0.775, 12.825], [4.535, 5.789, 10.734], [0.991, 0.327, 11.808], [5.311, 9.994, 11.804], [0.465, 4.179, 5.768], [3.65, 2.209, 5.491], [6.952, 10.019, 12.14], [7.275, 10.132, 23.708], [2.027, 3.121, 23.726], [4.924, 10.17, 18.533], [2.027, 10.125, 23.714], [4.47, 6.618, 23.775], [2.241, 8.393, 19.669], [5.899, 3.121, 22.234], [9.714, 3.125, 23.772], [7.274, 3.128, 23.702], [0.654, 10.126, 22.242], [9.716, 6.628, 23.766], [0.864, 2.834, 20.172], [6.323, 6.482, 19.25], [3.429, 10.188, 19.968], [3.622, 6.697, 19.763], [4.908, 2.98, 18.128], [7.544, 4.843, 19.667], [2.027, 6.628, 23.724], [4.47, 3.116, 23.77], [0.656, 3.127, 22.251], [2.232, 5.169, 19.528], [4.895, 2.735, 15.929], [10.039, 4.876, 21.956], [7.668, 5.228, 13.318], [2.063, 8.373, 21.762], [2.462, 6.19, 17.52], [7.042, 4.049, 17.795], [3.598, 8.62, 18.06], [7.311, 8.375, 21.757], [2.525, 1.483, 15.384], [10.038, 8.377, 21.95], [1.048, 6.711, 20.148], [2.066, 4.878, 21.769], [8.569, 8.376, 23.339], [3.319, 1.368, 23.347], [7.357, 1.442, 19.651], [3.319, 3.296, 19.407], [7.313, 4.883, 21.753], [2.299, 1.39, 19.577], [4.47, 10.118, 23.772], [0.808, 4.474, 18.32], [9.716, 10.126, 23.765], [8.566, 1.376, 23.336], [7.31, 1.376, 21.75], [0.816, 10.119, 20.062], [8.667, 3.13, 19.812], [10.038, 1.379, 21.952], [4.783, 1.369, 21.951], [6.169, 10.292, 20.102], [8.869, 6.097, 19.109], [4.788, 4.872, 21.959], [3.319, 8.368, 23.348], [6.049, 3.088, 20.016], [4.673, 6.847, 17.986], [8.566, 4.876, 23.339], [7.916, 7.652, 18.238], [5.9, 10.122, 22.24], [0.932, 1.226, 17.985], [6.003, 0.478, 14.998], [3.332, 1.746, 13.646], [2.063, 1.38, 21.762], [4.786, 8.37, 21.957], [8.879, 9.016, 19.424], [7.276, 6.627, 23.718], [3.166, 9.994, 15.59], [0.657, 6.626, 22.247], [5.905, 6.622, 22.245], [3.322, 4.869, 23.352], [10.184, 2.804, 18.529], [4.326, 7.187, 15.848], [6.084, 8.576, 17.661], [8.065, 6.447, 16.557], [4.665, 4.88, 17.488], [6.434, 5.041, 14.875], [6.167, 1.302, 18.045], [9.191, 8.918, 16.889], [2.332, 3.537, 15.663], [4.98, 9.15, 14.96], [8.943, 1.023, 18.421], [1.078, 8.738, 17.972], [9.109, 5.159, 14.562], [0.726, 6.906, 15.44], [4.255, 4.904, 15.326], [9.615, 3.731, 16.721], [10.078, 9.906, 18.359], [0.853, 0.889, 14.478], [2.267, 8.062, 16.323], [7.935, 4.46, 16.191], [7.501, 2.738, 15.348], [8.345, 7.896, 11.295], [0.938, 4.984, 16.317], [4.664, 9.087, 12.91], [3.648, 1.267, 17.908], [9.371, 7.656, 15.007]]}, "structure_after_r2SCAN": {"cell_angstrom": [10.5, 10.5, 29.0], "elements": "Si O O Si O O O O O O O O O O Si O O O O Si O Si O Si O O O Si O O Si O Si Si O O O O O Si O O Si Si Si Si Si O O O O O O Si Si O O O Si Si Si Si O O O O O O Si Si O O O O Hf O O Hf Hf O O Hf O O O O O Hf Hf O O Hf Hf O O Hf O O O O O Hf O O O Hf Hf Hf O O Hf O O O Hf O O O O O O O O Hf O Hf Hf Hf Hf O O O O O O O O Hf Hf Hf Hf O O O O O O O O Yb O O O O Yb O Ta O Yb Ta O Yb Yb O O Yb", "tags": "1001111100110100100000001010110110011001000101000001100100111100111110012212212222211111122211212111212122211212122211221122112121112212122211111111111111111111111111", "positions_angstrom": [[5.84, 6.019, 9.686], [6.033, 1.217, 6.262], [3.886, 8.082, 8.578], [4.244, 2.104, 12.54], [10.435, 2.629, 10.964], [10.269, 6.794, 11.465], [0.042, 0.738, 9.183], [3.709, 5.405, 13.242], [4.447, 2.524, 7.989], [1.002, 2.716, 5.225], [5.649, 2.534, 13.27], [7.756, 1.903, 10.852], [8.086, 0.843, 7.948], [1.454, 7.66, 9.679], [3.244, 1.565, 8.518], [6.092, 9.52, 7.794], [2.227, 5.531, 11.042], [9.304, 9.105, 7.997], [6.905, 5.936, 5.991], [1.547, 9.244, 5.829], [5.449, 5.414, 8.241], [9.769, 4.477, 8.458], [0.288, 3.91, 7.358], [2.596, 6.413, 5.952], [4.608, 0.852, 11.562], [10.462, 9.365, 5.55], [8.649, 10.037, 10.374], [6.982, 0.121, 6.964], [3.737, 3.344, 11.607], [7.095, 6.851, 10.066], [2.14, 1.703, 5.84], [8.3, 4.327, 11.53], [3.562, 4.959, 11.746], [4.805, 9.402, 8.765], [7.857, 9.764, 5.896], [8.823, 3.375, 9.112], [7.682, 7.225, 13.07], [8.753, 5.523, 7.768], [1.642, 5.239, 5.354], [0.871, 1.363, 10.477], [5.622, 3.816, 6.09], [9.032, 7.354, 5.933], [8.516, 5.862, 6.204], [8.085, 0.559, 11.64], [4.952, 2.414, 6.438], [6.047, 1.981, 14.805], [9.152, 8.893, 6.362], [4.192, 6.049, 5.933], [2.104, 0.169, 5.288], [2.278, 7.878, 5.247], [9.487, 4.816, 5.343], [2.374, 1.717, 9.913], [9.833, 9.042, 13.105], [5.515, 5.344, 6.605], [2.284, 7.912, 8.329], [5.332, 9.304, 10.265], [2.138, 6.531, 7.507], [2.01, 1.713, 7.476], [9.166, 10.491, 8.853], [0.006, 0.044, 13.115], [0.918, 6.304, 10.482], [8.874, 3.093, 10.706], [3.814, 0.082, 8.356], [1.738, 9.137, 7.433], [0.206, 5.24, 9.495], [9.136, 0.94, 12.786], [4.869, 5.544, 10.825], [0.915, 0.327, 11.731], [5.291, 9.896, 11.784], [0.465, 4.179, 5.768], [3.65, 2.209, 5.491], [6.907, 10.102, 12.136], [7.172, 10.074, 23.32], [1.924, 3.063, 23.337], [4.812, 10.125, 18.166], [1.924, 10.068, 23.325], [4.368, 6.56, 23.386], [2.144, 8.318, 19.313], [5.796, 3.064, 21.845], [9.612, 3.067, 23.383], [7.172, 3.071, 23.313], [0.551, 10.069, 21.853], [9.613, 6.57, 23.377], [0.72, 2.684, 19.791], [6.266, 6.477, 18.943], [3.334, 10.158, 19.588], [3.53, 6.64, 19.454], [4.817, 2.937, 17.877], [7.484, 4.798, 19.314], [1.924, 6.57, 23.335], [4.368, 3.058, 23.381], [0.554, 3.07, 21.862], [2.176, 5.112, 19.186], [4.92, 2.726, 15.752], [9.937, 4.818, 21.568], [7.478, 5.292, 13.049], [1.96, 8.316, 21.373], [2.364, 6.134, 17.189], [6.912, 4.055, 17.463], [3.528, 8.528, 17.777], [7.208, 8.318, 21.368], [2.419, 1.309, 15.44], [9.935, 8.32, 21.562], [0.974, 6.65, 19.764], [1.963, 4.821, 21.38], [8.466, 8.319, 22.95], [3.216, 1.311, 22.958], [7.283, 1.377, 19.292], [3.21, 3.185, 19.141], [7.21, 4.826, 21.364], [2.189, 1.326, 19.226], [4.367, 10.061, 23.384], [0.74, 4.4, 18.023], [9.613, 10.069, 23.376], [8.463, 1.318, 22.947], [7.207, 1.319, 21.362], [0.722, 10.089, 19.667], [8.57, 3.092, 19.385], [9.936, 1.322, 21.563], [4.68, 1.312, 21.562], [6.073, 10.221, 19.712], [8.784, 6.068, 18.735], [4.686, 4.815, 21.57], [3.216, 8.31, 22.959], [5.982, 3.034, 19.67], [4.608, 6.786, 17.719], [8.464, 4.818, 22.95], [7.815, 7.608, 17.926], [5.798, 10.064, 21.851], [0.896, 1.193, 17.497], [6.015, 0.393, 14.886], [3.195, 1.662, 13.656], [1.96, 1.323, 21.374], [4.684, 8.312, 21.568], [8.805, 8.963, 19.067], [7.173, 6.57, 23.329], [3.264, 9.896, 15.453], [0.554, 6.569, 21.858], [5.802, 6.565, 21.856], [3.219, 4.812, 22.964], [10.111, 2.735, 18.149], [4.291, 7.047, 15.628], [5.995, 8.555, 17.257], [7.93, 6.447, 16.226], [4.512, 4.824, 17.348], [6.313, 4.953, 14.595], [6.063, 1.264, 17.737], [9.093, 8.856, 16.534], [2.278, 3.402, 15.559], [5.112, 9.014, 14.922], [8.883, 0.967, 18.08], [1.019, 8.694, 17.598], [8.955, 5.154, 14.242], [0.649, 6.878, 15.112], [4.166, 4.776, 15.174], [9.545, 3.728, 16.406], [9.999, 9.844, 17.981], [0.782, 0.505, 14.458], [2.235, 7.971, 15.99], [7.851, 4.417, 15.873], [7.489, 2.672, 15.093], [8.643, 8.025, 11.426], [0.875, 4.93, 16.02], [4.721, 8.915, 12.87], [3.523, 1.236, 17.514], [9.254, 7.548, 14.745]]}, "run_times": ["melt and quench of 2 cells with the learned potential PET-MAD, 64 runs (166 atoms): 2,061 to 5,567 s each on 4 vCPUs (AMD EPYC, Intel Xeon).", "r²SCAN relaxation in VASP, 128 runs (166 atoms): 935 to 7,889 s each on 16 vCPUs (AMD EPYC, Intel Xeon).", "HSE06 single point in VASP, 4 runs (166 atoms): 1,552 to 1,945 s each on 16 vCPUs (AMD EPYC)."]}